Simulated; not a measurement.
{"formula": "Sc2CoIn", "space_group": "P4/mmm", "property": "magnetic moments under pressure", "method": {"name": "r²SCAN, from cells of slightly less and more volume with the shape and atoms relaxed, at 0 K", "program": "dft", "known_error": "In our tests of r²SCAN on three strongly magnetic metals, the net moment's fall with pressure was within 12% of the measured one in two of them, but three times too small in YFe₂, and in 29 crystals whose d ln m/d ln V was 1 or more, another meta-GGA found no magnetic order in half, and typically differed by a factor of two in the rest."}, "notes": ["The remaining notes are on the crystal's structure and ground state.", "r²SCAN can give a metal moments that are too large, or that the real one lacks, and can choose the wrong order."], "caution": "The crystal's structure or ground state is in some doubt; see the notes after the results.", "structure": {"cell": {"a": 3.276, "c": 7.12}, "sites": [["Sc", "2g", 0, 0, 0.2111], ["Co", "1c", 0.5, 0.5, 0], ["In", "1d", 0.5, 0.5, 0.5]], "relaxed_in": "r²SCAN", "starting_structure": "a calculated one from the Open Quantum Materials Database"}, "values": {"log_moment_slope_with_log_volume": 0.92, "hydrostatic_bulk_modulus_GPa": 84.7}, "ground_state": {"method": "r²SCAN", "program": "dft", "energy_above_hull_meV_per_atom": 0, "magnetic_order": "ferromagnetic", "kind_of_order_is_decided_in_this_method": false}, "notes_on_the_results": {"notes": ["With 2% less and more volume (steps of 0.02 in ln V), and the shape and atoms relaxed, in the same magnetic order, the pressure changes by +1.76 and −1.62 GPa, which is a bulk modulus of 84.7 GPa. Each 1% of volume changes a by 0.33% and c by 0.34%.", "The integral of the spin density's size, which is 0.58 μB per atom, changes by −1.89% when squeezed and by +1.77% when stretched, so d ln m/d ln V is 0.92. The net moment changes by −0.020 and +0.020 μB per formula unit.", "The remaining notes are on the crystal's structure and ground state.", "The magnetic order is undecided, since the lowest states are too close to rank with confidence."]}, "run_times": {"this_property": ["r²SCAN relaxation in a fixed cell, 7 runs (4 atoms, 2,700 k-points, spin-polarised): from 24 s to 47 s (both of those: 3 steps) on 16 vCPUs, summing to 4.1 min."]}}